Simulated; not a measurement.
{"formula": "YB2", "space_group": "P6/mmm", "property": "the formation energy and the cohesive energy", "method": {"name": "the RPA on formation and cohesion, starting from the crystal as relaxed in r²SCAN", "program": "VASP 6.6.1", "as_run": ["VASP calculated the energy by the RPA, with exact exchange, on r²SCAN's orbitals, for the structure that r²SCAN relaxed, and moved no atom."], "by_quantity": ["formation energy, cohesive energy: RPA"], "in_general": "Exact exchange plus correlation in the random-phase approximation (RPA), on r²SCAN's orbitals, for the relaxed crystal, its elements and most free atoms, without vibrations. It takes metals and magnets. In our tests it missed 41 measured formation enthalpies by 0.05 eV per atom on average, and r²SCAN by 0.07. Twelve light insulators' cohesive energies were 0.1 to 0.4 eV per atom below the measurements in Goldzak et al. (2022). VASP gives the exchange and correlation energies. In a second check, our DFT code repeats them for the crystal and most elements, but no free atom. Our own scripts combine and extrapolate runs with several cutoffs, k-meshes, boxes and frozen cores.", "caveats": ["The error is judged from the changes with the k-mesh and from tests against a second program. The cohesive energy's error also has an allowance for the free atoms, which is largest, and partly a guess, for an open d shell. Both errors leave out the RPA's own error.", "The RPA's orbitals, r²SCAN's and not PBEsol's, were chosen here partly because they matched measured energies and volumes slightly better, in tests that may have included this crystal."]}, "notes": ["VASP calculated the energy by the RPA, with exact exchange, on r²SCAN's orbitals, for the structure that r²SCAN relaxed, and moved no atom.", "The error is judged from the changes with the k-mesh and from tests against a second program. The cohesive energy's error also has an allowance for the free atoms, which is largest, and partly a guess, for an open d shell. Both errors leave out the RPA's own error. Between two forms of one formula the elements cancel, which usually leaves an error of 0.01 to 0.025 eV per atom. The calculations went as far as 144 k-points for YB₂."], "structure": {"cell": {"a": 3.299, "c": 3.866}, "sites": [["Y", "1a", 0, 0, 0], ["B", "2d", "1/3", "2/3", 0.5]], "relaxed_in": "r²SCAN", "starting_structure": "a measured one from the Crystallography Open Database"}, "values": {"formation_energy_by_the_RPA_in_eV_per_atom": -0.65, "cohesive_energy_by_the_RPA_in_eV_per_atom": 5.81}, "notes_on_the_results": {"notes": ["Formation energy by the RPA: −0.65 ± 0.03 eV per atom, from hcp Y (space group P6_3/mmc) and α-rhombohedral B (space group R-3m), whose energies were found beforehand. Solid Y and B are as r²SCAN+rVV10 relaxed them.", "r²SCAN itself gives a formation energy of −0.629 eV per atom. From the RPA's forms of the elements, without the false moments that it gives metallic Y, it would give about −0.64.", "Cohesive energy by the RPA: 5.81 ± 0.10 eV per atom, from free atoms, without zero-point motion. For comparison, it gives 4.3 ± 0.3 for hcp Y and 5.59 for α-rhombohedral B, in eV per atom.", "r²SCAN itself gives a cohesive energy of 6.13 eV per atom. On the same structure as the RPA, exact exchange alone gives 3.9 eV per atom."], "on_the_method": {"uncertainty_of_the_calculation": {"formation energy": "0.03 eV per atom", "cohesive energy": "0.1 eV per atom"}}}, "run_times": {"this_calculation": ["Choice of k-meshes: 1 s on 4 vCPUs (Intel Xeon).", "VASP, r²SCAN ground state (3 atoms, 18×18×18 k-mesh): 74 s on 16 vCPUs (AMD EPYC).", "VASP, RPA@r²SCAN total energy with its ground state (3 atoms, 3×3×3 k-mesh, 460 eV cutoff, all bands, 307 eV response cutoff): 89 s on 16 vCPUs (AMD EPYC).", "VASP, RPA@r²SCAN total energy at reduced cutoffs with its ground state, 3 runs (3 atoms, 380 eV cutoff, bands to 220 eV, 150 eV response cutoff): from 43 s (3×3×3 k-mesh) to 2.5 min (144 k-points) on 16 vCPUs (AMD EPYC), summing to 4.4 min.", "Together these used 1.9 vCPU-hours."]}}